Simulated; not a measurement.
{"formula": "NiAlF5", "space_group": "Immm", "property": "electronic permittivity and Born charges", "method": {"name": "HSE06 perturbation theory, with the ions held, on the structure from r²SCAN+U (U = 2.4 eV on Ni), in its magnetic order and averaged over that order's domains", "program": "dft", "known_error": "In our tests of HSE06 on 15 magnetic insulators, beside four in which it gave no value or didn't finish, the electronic permittivity was typically 6% from the measured one, and no crystal's mean error was much over 10%, except in two compounds of Eu, whose values were 20 and 51% too high."}, "notes": ["The indices and the reflectance, at normal incidence, hold well below the gap and above the vibrations, and the polarisability is by Clausius and Mossotti's relation. A single permittivity is a mean over directions, and the single index and the reflectance follow from the mean electronic permittivity. The principal indices are listed lowest first, and the birefringence is their spread.", "Tensors have x along a and y in the plane of a and b, and a Born tensor is that of the atom at its site's listed position, with a row for each direction of the field. An element's sites are numbered in the structure's order.", "The structure's stability wasn't tested in HSE06.", "The remaining notes are on the crystal's structure and ground state.", "In our tests on five chlorides and bromides, the gap in r²SCAN with a U was up to 1.5 eV too narrow. We have tested no fluoride, whose gap may be several eV too narrow.", "r²SCAN+U can choose the wrong magnetic order, or give one to a crystal that really has none."], "values": {"electronic_permittivity": 2.09, "refractive_index": 1.45, "principal_refractive_indices": [1.431, 1.441, 1.465], "birefringence": 0.035, "reflectance_below_the_gap": 0.033, "electronic_polarisability_Å3_per_formula_unit": 5.05, "electronic_permittivity_tensor": [[2.15, 0, 0], [0, 2.05, 0], [0, 0, 2.08]], "born_charges_e": [{"site": "Ni", "mean": 2.19, "tensor": [[2.48, 0, 0], [0, 1.83, 0], [0, 0, 2.24]]}, {"site": "Al", "mean": 3.06, "tensor": [[2.93, 0, 0], [0, 3.11, 0], [0, 0, 3.15]]}, {"site": "F1", "mean": -1.06, "tensor": [[-1.62, 0, 0], [0, -0.85, 0], [0, 0, -0.72]]}, {"site": "F2", "mean": -1.07, "tensor": [[-1.22, 0, 0], [0, -1.37, 0], [0, 0, -0.63]]}, {"site": "F3", "mean": -1.02, "tensor": [[-0.68, 0, 0], [0, -0.68, 0], [0, 0, -1.71]]}]}, "structure": {"cell": {"a": 3.498, "b": 6.135, "c": 7.398}, "sites": [["Ni", "2a", 0, 0, 0], ["Al", "2c", 0.5, 0.5, 0], ["F", "2d", 0.5, 0, 0.5], ["F", "4h", 0, 0.2984, 0.5], ["F", "4i", 0, 0, 0.259]], "relaxed_in": "r²SCAN+U (U = 2.4 eV on Ni)", "starting_structure": "a calculated one from the Materials Project"}, "ground_state": {"method": "r²SCAN+U", "program": "dft", "energy_above_hull_meV_per_atom": 67, "magnetic_order": "antiferromagnetic"}, "run_times": {"this_property": ["HSE06 single point (14 atoms, 16 k-points, spin-polarised): 11 s on 16 vCPUs (Intel Xeon).", "HSE06 DFPT permittivity and Born charges with their ground state (14 atoms, 16 k-points, further k-points of its own for the field's response, spin-polarised): 3.0 min on 16 vCPUs (Intel Xeon).", "Together these used 51 vCPU-minutes."]}}